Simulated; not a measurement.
{"formula": "KMnSnI5", "space_group": "C2/c", "property": "relaxed structure and formation energy", "method": {"name": "r²SCAN+U+rVV10 (U = 1.7 eV on Mn)", "program": "our DFT code", "known_error": "On oxides and halides with a U in our tests, it missed measured formation enthalpies by 0.03 eV per atom and volumes by 2% on average. Its competing phases and elements may have used any of our builds. Put on one zero, their energies agreed within 0.13 meV per atom in nine of ten, but about one magnetic run in fifty ended in another state."}, "notes": ["A learned potential took the relaxation's first steps, and DFT finished it. No distortion of lower symmetry was looked for, except any that an order of spins or orbitals brings, so the crystal may be unstable against one.", "The values with spin–orbit coupling rest on a further run, with no atom moved and the spins started along c. All the others leave it out. In our tests on six compounds, our DFT code and VASP differed by 0.01 eV per atom on average in the coupling's effect on the formation energy.", "The hull is built from a list of measured and predicted phases of these elements, in the same method. Most of those were relaxed by a learned potential and then loosely by DFT, which in a few left the potential's cell as it was.", "The energies of the metals with a U, and of O₂, F₂ and Cl₂, each have a shift that is fitted to measured formation enthalpies.", "A label such as I1 counts that element's sites, in the structure's order.", "The formation energy is relative to bcc K, Mn's fitted energy, grey Sn and solid I₂.", "Our list of phases has no other structure of this formula, so none was compared.", "In our tests on five chlorides and bromides, the gap in r²SCAN with a U was up to 1.5 eV too narrow.", "With spin–orbit coupling a gap in r²SCAN+U+rVV10 is usually too narrow, so it needn't be nearer the real one than the gap without.", "r²SCAN+U+rVV10 can choose the wrong magnetic order, or give one to a crystal that really has none."], "structure": {"cell": {"a": 10.123, "b": 13.364, "c": 11.092, "beta": 113.36}, "sites": [["K", "4e", 0, 0.3591, 0.25], ["Mn", "4e", 0, 0.6828, 0.25], ["Sn", "4a", 0, 0, 0], ["I", "4e", 0, 0.099, 0.25], ["I", "8f", 0.1372, 0.209, 0.6283], ["I", "8f", 0.1774, 0.4332, 0.9532]], "relaxed_in": "r²SCAN+U+rVV10 (U = 1.7 eV on Mn)", "before_relaxation": {"source": "a calculated one from the Alexandria database", "space_group": "C2/c", "cell": {"a": 10.412, "b": 13.572, "c": 11.469, "beta": 114.36}, "sites": [["K", "4e", 0, 0.3515, 0.25], ["Mn", "4e", 0, 0.6834, 0.25], ["Sn", "4a", 0, 0, 0], ["I", "4e", 0, 0.0918, 0.25], ["I", "8f", 0.1278, 0.2102, 0.6293], ["I", "8f", 0.1775, 0.4353, 0.9379]]}}, "values": {"formation_energy_eV_per_atom": -0.883, "energy_above_hull_meV_per_atom": 58, "band_gap_eV": 2.45, "gap_is_direct": false, "least_direct_gap_eV": 2.54, "density_g_per_cm3": 4.09, "volume_Å3_per_atom": 43.05, "magnetic_order": "antiferromagnetic", "kind_of_order_is_decided_in_this_method": true, "net_moment_μB_per_formula_unit": 0.0, "formation_energy_with_spin_orbit_eV_per_atom": -0.865, "band_gap_with_spin_orbit_eV": 2.3, "dimensions_of_bonding": 3, "is_polar": false, "nearest_neighbours_Å": {"Mn–I": 2.71, "Sn–I": 3.07, "K–I": 3.48}, "neighbours": {"K": "5 I (1 at 3.48, 2 at 3.49 and 2 at 3.58 Å)", "Mn": "4 I (2 at 2.71 and 2 at 2.74 Å) [MnI₄ tetrahedron, angles 101 to 115°]", "Sn": "6 I (2 at 3.07, 2 at 3.19 and 2 at 3.22 Å) [SnI₆ octahedron, angles 83 to 97°]", "I1": "2 Sn at 3.07 Å (129° apart) and 1 K at 3.48 Å", "I2": "1 Mn at 2.71 Å, 1 Sn at 3.19 Å and 1 K at 3.49 Å", "I3": "1 Mn at 2.74 Å, 1 Sn at 3.22 Å and 1 K at 3.58 Å"}, "lowest_mixture_of_other_formulas": [{"formula": "KSnI3", "space_group": "Pnma", "share_of_atoms": 0.625, "formation_energy_eV_per_atom": -0.997, "structure_is_from": "the Materials Project"}, {"formula": "MnI2", "space_group": "P-3m1", "share_of_atoms": 0.375, "formation_energy_eV_per_atom": -0.848, "structure_is_from": "the Materials Project"}], "energy_above_that_mixture_meV_per_atom": 58}, "notes_on_the_results": {"notes": ["Through its 4 I, Mn shares corners with 4 Sn. Through its 6 I, Sn shares corners with 4 Mn and 2 Sn (Sn–I–Sn 129°). That count leaves out K.", "Occupations of the d shells' natural orbitals, out of 1 for each spin, with U = 1.7 eV on Mn: Mn, majority 1.00 × 3, 0.99 × 2 and minority 0.08 × 2, 0.07, 0.04, 0.03.", "The band gap is indirect, from the zone-boundary point k = (0, 1, 0) to a point near k = (0.05, 0.26, 0). The least direct gap lies at the zone-boundary point k = (0.5, 0.5, 0). Here k is in the reciprocal axes of the conventional cell."]}, "run_times": {"relaxation_and_ground_state": ["The learned potential PET-OMat, first guess at the structure, which DFT may not use (16 atoms): 9 s on 4 vCPUs (AMD EPYC).", "Our DFT code, r²SCAN+U+rVV10 single point, 13 runs (spin-polarised): from 7 s (32 atoms, 8 k-points, light settings) to 26 s (32 atoms, 9 k-points, light settings) on 16 vCPUs, summing to 3.0 min.", "Our DFT code, r²SCAN+U+rVV10 relaxation, 3 runs (16 atoms, spin-polarised): from 65 s (16 k-points, 7 steps) to 92 s (63 k-points, 2 steps) on 16 vCPUs (Intel Xeon), summing to 4.0 min.", "Our DFT code, r²SCAN+U+rVV10 single point with band energies, 4 runs (16 atoms, spin-polarised): from 71 s (12 k-points, bands at 11 k-points) to 2.3 min (63 k-points, bands at 57 k-points) on 16 vCPUs (Intel Xeon), summing to 6.8 min.", "Our DFT code, r²SCAN+U+rVV10+SOC single point with band energies, 2 runs (16 atoms, 12 k-points): 77 s (bands at 11 k-points) and 83 s (with a search for the band edges over many further k-points) on 16 vCPUs (Intel Xeon).", "Together these used 4.4 vCPU-hours."]}}